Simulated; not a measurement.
{"property": "core-level binding energies and their shifts (XPS)", "surface": "Si(100)-(2×1), with one OH and one H on each dimer, and every OH on the same side of the row", "species": "NbCl5 (niobium pentachloride), adsorbed whole. Its Nb is bonded to 1 O of the surface. It accepts 1 hydrogen bond.", "series": ["Core levels after adsorption of the compounds MCl5 on Si(100)-(2×1), with one OH and one H on each dimer, and every OH on the same side of the row, changing the central atom M", "Core levels after adsorption of NbCl5 on Si(100), changing how the surface is ended"], "slab": "The slab was cut from the bulk crystal, with 7 atomic layers and an H-capped back. The lowest 2 layers and their H are held. The best arrangements from annealing with the learned potential PET-MAD-S were at most 0.01 eV lower in DFT. Here its cell has 56 Si, 24 H, 4 O, Nb and 5 Cl in all, on 1.18 nm², which makes 0.85 of the added species per nm². The clean face is metastable, as a rearranged form of a slab of 84 atoms lies about 0.8 eV lower in r²SCAN+rVV10.", "definition": "A binding energy is the energy that takes one electron out of that atom's core shell, with the other electrons relaxed and the nuclei held, as in the main line of an X-ray photoelectron spectrum (XPS). It counts from the clean face's vacuum level, with the substrate's own lines held where they are on the clean face, as spectra are aligned in practice. A measured spectrum counts from the sample's Fermi level, and so lies several eV lower, so it's the distances between the lines here, the substrate's included, that compare with one. A shift is this line less the other, so that a positive one is a higher binding energy. Its initial-state part is the change in the depth of the shell's Kohn–Sham level without a hole, and its final-state part is the rest, which is negative where the hole is better screened. Satellites, multiplets and vibrations are left out.", "method": "Plane-wave PAW DFT in VASP 6.6.1, in r²SCAN, HSE06 and PBEsol, all on that one structure, with a cutoff of 450 eV, real-space projectors, Gaussian smearing of 0.05 eV, a shifted 2×2 mesh, and the Coulomb kernel cut off across the vacuum. The PAW files are Si_GW, H, O, Nb_sv and Cl_GW. Each energy is the difference of two self-consistent total energies, with and without the hole (ΔSCF). The hole is spherical and has no spin, and the rest of the core is frozen. The runs have no spin. The electron leaves the slab. Our own classical correction turns the thin slab, with a hole in every cell, into a thick solid with one hole. It treats the hole as a charge in a layered dielectric (after Komsa and Pasquarello, Phys. Rev. Lett. 110, 095505, 2013), whose permittivity is the slab's own answer to a field in r²SCAN. With a hole the bands' fillings are held, with few or no empty bands, so VASP's warnings of too few bands and of their order are expected. The energy is minimised until a step gains under 3 meV, or for at most 16 steps (twice, if those still gain over 30), in PBEsol from the ground state's orbitals, and then in each other functional from the last one's. That aims at the state which grows out of the ground state, though where the hole pulls an empty level down, electrons can drift into it. HSE06 took one point of that mesh, plus r²SCAN's change from there to the whole mesh. Charges are Bader's, from critic2, and count the hole's own. They're only a rough guide to a shift, since a hole makes its atom's basin swell, and the border between two atoms of one element moves easily. So a species' gain of Bader electrons overstates what the hole draws from the slab, most of all where its atom is bonded to the surface. A bond here is a distance within about 0.4 Å of the sum of two covalent radii.", "scale": "The calculation gives only differences, so each functional is made to match one measured line of each element, which no shift depends on: Nb 3d5/2 at 202.3 eV from the Fermi level in niobium (as given by the X-Ray Data Booklet), with HSE06 made to match r²SCAN on NbCl5 gas instead; Cl 2p3/2 at 207.39 eV in HCl gas (as given by Beach, 1985); O 1s at 539.9 eV in H2O gas (as given by Ozaki et al., 2016); Si 2p3/2 at 107.1 eV in SiH4 gas (our estimate from the 107.3 eV that Ozaki et al., 2016 give for Si 2p, which we take for the doublet's centre). ", "known_errors": "Our lab check was on bare and ended faces of Si, Ge, diamond and SiC, small organic molecules on Si and Ge, and bare III–V faces. r²SCAN missed 31 measured shifts between two lines of one element in one sample by 0.12 eV on average, or 25% of their mean size (HSE06 by 0.12 eV and PBEsol by 0.14 eV), and by 0.6 at most, and had the right sign in 24 of the 25 of 0.2 eV or more. It missed 6 distances between lines of unlike elements by 0.17 eV on average, or 0.06% (HSE06 by 0.16 eV and PBEsol by 0.24 eV), and by 0.3 at most. In a change of those from one species or surface to another it missed by 0.23 eV, or 25% of the changes' mean size. That met our own marks. It had no case like this one, with such a species on this sort of substrate, so these values' errors may be larger. A transition metal's own line in a compound is less sure: r²SCAN missed 6 measured shifts of Ti, Cr, Fe and Co between gases by 0.45 eV on average, or 18% (HSE06 by 0.30 eV). The scale of Nb is set in a metallic crystal, and carries over to other materials less well. On such scales r²SCAN's binding energies of gases were off from measurements by -0.1 to +0.1 eV for Sn, -1.2 to -0.3 eV for Ti, -1.1 to -0.3 eV for Cr, +0.3 to +0.4 eV for Fe and +0.2 to +0.9 eV for Co (at most 0.3%), and no other element was tested. A distance between such a line and another element's has that error too, and shifts between like compounds should be surer. On the molecules by which we chose the PAW files, r²SCAN's shifts differed on average from those of all-electron PySCF, whose whole core relaxes, by 0.12 eV for Nb (5%; 2 molecules; 0.08 eV in the final-state part alone), 0.09 eV for Cl (3%; 7 molecules; 0.03 eV in the final-state part alone), 0.03 eV for O (2%; 8 molecules; 0.05 eV in the final-state part alone) and 0.18 eV for Si (7%; 6 molecules; 0.11 eV in the final-state part alone). In tests on a few insulators and semiconductors, a line moved by 0.03 eV on average and 0.16 at most with the holes twice as far apart, at the same coverage (21 holes, in PBEsol); by 0.03 eV on average and 0.10 at most with a thicker slab (9 holes, in PBEsol); by 0.01 eV on average and 0.08 at most with a finer k-mesh (15 holes, in PBEsol); by 0.03 eV on average and 0.13 at most with a cutoff of 600 eV and exact projectors (9 holes, in r²SCAN). No shift of a surface species from a free molecule was checked against measurements, and such a one also has the error of the face's vacuum level. The lines are for this coverage, and include the field of the species in the other cells. In three PBEsol tests outside metals, a quarter of the coverage moved a line by 0.14 to 0.37 eV, or 14 to 27% of the species' change to the vacuum level. A line also depends on its structure: bonds 0.02 Å shorter moved one molecule's Hf 4f by 0.22 eV.", "substrate": {"about": "Its own lines are of a hole on one atom near the clean slab's middle, which is only 6 Å under its outermost atoms, moved by their initial-state shifts to the mean of that element's atoms there.", "binding_energy_eV": {"Si 2p3/2": {"r²SCAN": 103.57, "HSE06": 103.68, "PBEsol": 103.71}}, "standard_deviation_of_those_atoms'_levels_in_r²SCAN_eV": {"Si": 0.15}, "electronic_permittivity_in_the_slab's_middle_in_r²SCAN": 11.7, "change_of_the_vacuum_level_from_the_clean_face's_in_r²SCAN_eV": 0.67}, "lines": [{"line": "Nb 3d5/2", "atom": "Nb1", "which_is": "Nb in NbCl5, bonded to 5 Cl, and to O of the surface", "atoms_like_it_with_itself": 1, "bond_lengths_ang": {"Cl": [2.27, 2.32, 2.33, 2.35, 2.39], "surface O": [2.19]}, "height_over_the_clean_face's_outermost_heavy_atom_ang": 1.8, "doubt": "Its energy was slow to settle, probably as electrons drifted into a level that the hole pulls down. So every functional's value may include some or all of that transfer, and a measured line may be split, or lie higher. ", "binding_energy_eV": {"r²SCAN": 211.3, "HSE06": 211.53, "PBEsol": 210.7}, "shifts": [{"from": "free NbCl5's Nb bonded to 5 Cl", "eV": {"r²SCAN": -3.41, "HSE06": -3.19, "PBEsol": -3.43}, "initial-state_part_in_r²SCAN_eV": -0.62, "final-state_part_in_r²SCAN_eV": -2.79}], "in_r²SCAN": {"bader_charge_without_and_with_the_hole_e": [2.45, 2.1], "species'_gain_of_bader_electrons_with_the_hole": 0.72, "correction_for_the_hole's_images_already_included_eV": 2.65}}, {"line": "Cl 2p3/2", "atom": "Cl2", "which_is": "Cl in NbCl5, bonded to Nb", "atoms_like_it_with_itself": 4, "bond_lengths_ang": {"Nb": [2.33]}, "height_over_the_clean_face's_outermost_heavy_atom_ang": 2.7, "rerun": "So r²SCAN and HSE06 were run again from r²SCAN's own ground state, which stops sooner, with less of that transfer, and those are the values here. Where a transfer is real, the first value may be the better one. PBEsol's correction for the images takes the new dipole too. At first r²SCAN gave 203.16 eV.", "doubt": "Its energy was slow to settle, probably as electrons drifted into a level that the hole pulls down. So every functional's value may include some or all of that transfer, and a measured line may be split, or lie higher. ", "binding_energy_eV": {"r²SCAN": 203.34, "HSE06": 203.43, "PBEsol": 203.27}, "shifts": [{"from": "free NbCl5's Cl bonded to Nb (the mean of 5 such atoms, at 205.83 eV in r²SCAN, which lie from 205.43 to 206.10)", "eV": {"r²SCAN": -2.49, "HSE06": -2.45, "PBEsol": -2.57}, "initial-state_part_in_r²SCAN_eV": -1.07, "final-state_part_in_r²SCAN_eV": -1.42}], "in_r²SCAN": {"bader_charge_without_and_with_the_hole_e": [-0.51, 0.08], "species'_gain_of_bader_electrons_with_the_hole": 0.25, "range_of_the_like_atoms'_initial-state_shifts_from_this_one_eV": [0.0, 0.13], "correction_for_the_hole's_images_already_included_eV": 3.15}}, {"line": "Cl 2p3/2", "atom": "Cl3", "which_is": "Cl in NbCl5, bonded to Nb", "atoms_like_it_with_itself": 1, "bond_lengths_ang": {"Nb": [2.27]}, "height_over_the_clean_face's_outermost_heavy_atom_ang": 3.8, "rerun": "So r²SCAN and HSE06 were run again from r²SCAN's own ground state, which stops sooner, with less of that transfer, and those are the values here. Where a transfer is real, the first value may be the better one. PBEsol's correction for the images takes the new dipole too. At first r²SCAN gave 203.51 eV.", "doubt": "Its energy was slow to settle, probably as electrons drifted into a level that the hole pulls down. So every functional's value may include some or all of that transfer, and a measured line may be split, or lie higher. ", "binding_energy_eV": {"r²SCAN": 203.73, "HSE06": 203.83, "PBEsol": 203.61}, "shifts": [{"from": "free NbCl5's Cl bonded to Nb (the mean of 5 such atoms, at 205.83 eV in r²SCAN, which lie from 205.43 to 206.10)", "eV": {"r²SCAN": -2.1, "HSE06": -2.05, "PBEsol": -2.22}, "initial-state_part_in_r²SCAN_eV": -0.57, "final-state_part_in_r²SCAN_eV": -1.53}], "in_r²SCAN": {"bader_charge_without_and_with_the_hole_e": [-0.46, 0.1], "species'_gain_of_bader_electrons_with_the_hole": 0.35, "correction_for_the_hole's_images_already_included_eV": 3.2}}, {"line": "O 1s", "atom": "O4", "which_is": "surface O bonded to H and Si, and to Nb of the species", "atoms_like_it_with_itself": 1, "bond_lengths_ang": {"H": [0.99], "Si": [1.73], "species Nb": [2.19]}, "hydrogen_bonds": ["donated to O, 1.75 Å from the H"], "height_over_the_clean_face's_outermost_heavy_atom_ang": -0.1, "binding_energy_eV": {"r²SCAN": 537.11, "HSE06": 537.14, "PBEsol": 537.02}, "in_r²SCAN": {"bader_charge_without_and_with_the_hole_e": [-1.48, -0.98], "correction_for_the_hole's_images_already_included_eV": 2.84}}], "agreement_of_the_functionals": {"shifts_whose_sign_they_agree_on": 3, "shifts_whose_sign_they_disagree_on": 0, "their_mean_span": "0.18 eV, or 7% of the shifts' mean size"}, "clean_face's_top_atoms'_binding_energies_in_r²SCAN_eV": ["O bonded to H and Si, 0.0 Å deep: 536.60"], "structure": {"about": "In Å, with z along the outward normal. The atoms with lines are numbered, and the rest of the species and the slab's nearest atoms follow.", "cell_ang": [[10.872, 0.0, 0.0], [0.0, 10.872, 0.0], [0.0, 0.0, 25.0]], "atoms": ["Nb1 0.00 0.00 0.00", "Cl2 2.16 0.03 0.89", "Cl3 -1.10 -0.39 1.95", "O4 1.04 0.27 -1.90", "Cl -1.91 -0.05 -1.37", "Cl 0.33 -2.31 -0.54", "Cl -0.07 2.32 0.03", "H 1.71 1.01 -1.83", "Si 1.17 -0.52 -3.43", "H -1.87 -2.87 -1.16", "O 2.96 2.23 -1.94", "H -2.28 2.85 -1.95", "Si 2.04 1.20 -4.76", "O -2.43 -3.24 -1.86", "H -5.06 0.06 -1.96", "H 3.22 -2.60 -1.96", "H 3.46 2.50 -1.16", "H 0.43 -5.41 -1.96", "Si 2.83 -2.28 -3.36", "Si -0.74 -1.49 -4.45"]}, "run_times": ["the ground state of a slab in VASP, in PBEsol and then r²SCAN, with its answer to a field (90 atoms): 591 s on 16 vCPUs (AMD EPYC).", "the ground state of a slab in VASP, in PBEsol and then r²SCAN and then HSE06 (90 atoms): 765 s on 16 vCPUs (AMD EPYC).", "a core hole of a slab in VASP, in PBEsol and then r²SCAN, 4 runs (90 atoms): 280 to 587 s each on 16 vCPUs (AMD EPYC).", "a core hole of a slab in VASP, in PBEsol and then r²SCAN and then HSE06, 4 runs (90 atoms): 379 to 782 s each on 16 vCPUs (AMD EPYC, Intel Xeon).", "a core hole of a slab in VASP, in r²SCAN, 2 runs (90 atoms): 422 to 573 s each on 16 vCPUs (AMD EPYC).", "a core hole of a slab in VASP, in r²SCAN and then HSE06, 2 runs (90 atoms): 906 to 1,180 s each on 16 vCPUs (AMD EPYC, Intel Xeon)."]}